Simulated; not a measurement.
{"formula": "SrGaTaO5", "space_group": "C2/c", "property": "dielectric response", "method": {"name": "r²SCAN perturbation theory, at 0 K", "program": "dft", "known_error": "In our tests against measurements, in r²SCAN, electronic permittivities under 5, in transition metals' compounds, were typically 10% off (4 crystals), and static ones from 20 to 40 were 16% off (20, mostly measured at room temperature)."}, "notes": ["The indices and the reflectance, at normal incidence, hold well below the gap and above the vibrations, and the polarisability is by Clausius and Mossotti's relation. A single permittivity is a mean over directions, and the single index and the reflectance follow from the mean electronic permittivity. The principal indices are listed lowest first, and the birefringence is their spread.", "Tensors have x along a and y in the plane of a and b, and a Born tensor is that of the atom at its site's listed position, with a row for each direction of the field. An element's sites are numbered in the structure's order.", "The listed frequencies are harmonic, at Γ and transverse, with each degenerate set given once. Stability away from Γ wasn't calculated.", "The values leave out spin–orbit coupling.", "The remaining notes are on the crystal's structure and ground state.", "In a wide-gap oxide of Ti, V, Nb, Ta, Mo or W, the gap in r²SCAN is typically 0 to 15% below the measured edge of absorption, by our tests."], "values": {"static_permittivity": 22.6, "electronic_permittivity": 3.87, "ionic_permittivity": 18.7, "refractive_index": 1.97, "principal_refractive_indices": [1.944, 1.955, 2.003], "birefringence": 0.059, "reflectance_below_the_gap": 0.106, "electronic_polarisability_Å3_per_formula_unit": 12.7, "static_permittivity_tensor": [[23.5, 0, -10.5], [0, 13.2, 0], [-10.5, 0, 31.1]], "electronic_permittivity_tensor": [[3.78, 0, -0.02], [0, 3.82, 0], [-0.02, 0, 4.01]], "born_charges_e": [{"site": "Sr", "mean": 2.49, "tensor": [[2.55, 0, 0.24], [0, 2.66, 0], [0.28, 0, 2.27]]}, {"site": "Ga", "mean": 3.15, "tensor": [[2.97, 0, 0.6], [0, 3.51, 0], [-0.1, 0, 2.96]]}, {"site": "Ta", "mean": 6.92, "tensor": [[6.67, 0.17, -0.86], [0.57, 6.12, 0.01], [-0.11, 0.57, 7.97]]}, {"site": "O1", "mean": -2.95, "tensor": [[-1.9, 0, 1.76], [0, -1.77, 0], [1.74, 0, -5.19]]}, {"site": "O2", "mean": -2.34, "tensor": [[-1.8, 0.11, 0.09], [-0.05, -3.16, -0.74], [0.06, -0.85, -2.06]]}, {"site": "O3", "mean": -2.47, "tensor": [[-3.35, -0.74, -0.96], [-0.89, -2.1, -0.38], [-0.96, -0.4, -1.95]]}], "infrared_active_frequencies_cm-1": [65, 96, 117, 135, 158, 184, 194, 215, 225, 253, 266, 271, 285, 344, 349, 375, 401, 418, 447, 547, 591, 611, 659, 768], "permittivity_that_each_adds": [1.87, 3.67, 0.08, 2.72, 1.42, 0.01, 0.11, 0.08, 0.42, 0.69, 2.42, 1.11, 0.21, 0.68, 0.82, 0.04, 0.11, 0.38, 0.03, 0.89, 0.39, 0.43, 0.14, 0.0], "other_optical_frequencies_cm-1": [67, 100, 134, 151, 184, 201, 221, 244, 292, 329, 365, 392, 421, 432, 483, 505, 645, 663, 674, 833, 913], "highest_polar_longitudinal_frequency_cm-1": 800}, "structure": {"cell": {"a": 6.912, "b": 9.239, "c": 7.482, "beta": 113.98}, "sites": [["Sr", "4e", 0, 0.3301, 0.25], ["Ga", "4e", 0, 0.6864, 0.25], ["Ta", "4a", 0, 0, 0], ["O", "4e", 0, 0.062, 0.25], ["O", "8f", 0.0961, 0.2008, 0.5999], ["O", "8f", 0.2003, 0.4402, 0.9129]], "relaxed_in": "r²SCAN", "starting_structure": "a calculated one from the Alexandria database"}, "ground_state": {"method": "r²SCAN", "program": "dft", "energy_above_hull_meV_per_atom": 0, "magnetic_order": "none"}, "notes_on_the_results": {"notes": ["Of the 18.7 that the ions add to the mean permittivity, 3.67 comes from the vibration at 96 cm⁻¹ (kinetic energy 68% Ta, 15% Ga and 11% O), 2.72 from that at 135 cm⁻¹ (31% Ga, 25% Sr, 23% O and 21% Ta) and 2.42 from that at 266 cm⁻¹ (83% O). The lowest vibration that adds 0.1 or more is at 65 cm⁻¹ (66% Sr and 25% Ta), and adds 1.87. The polar vibrations' mean frequency, weighted by what each adds and taken over inverse squares, is 127 cm⁻¹.", "The lowest optical vibration's kinetic energy is 66% Sr and 25% Ta, and the highest one's 98% O.", "The structure's symmetry forbids piezoelectricity."]}, "run_times": {"this_property": ["r²SCAN DFPT Γ-point phonons, permittivity and Born charges with their ground state (16 atoms, 45 k-points, further k-points of its own for the field's response): 27 s on 16 vCPUs (AMD EPYC)."]}}